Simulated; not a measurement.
{"formula": "CsAgMnBr4", "space_group": "P2_1/m", "property": "altermagnetism and spin splitting", "method": {"name": "r²SCAN+U+rVV10 (U = 1.7 eV on Mn)", "program": "dft", "known_error": "Its classing of a given order agreed with a second analysis for all 137 antiferromagnets in our tests, so it is as sure as the calculated order and structure."}, "notes": ["These values belong to the calculated collinear order, which may well not be the real one, and another order would have others.", "The remaining notes are on the crystal's structure and ground state.", "In our tests on five chlorides and bromides, the gap in r²SCAN with a U was up to 1.5 eV too narrow.", "r²SCAN+U+rVV10 can choose the wrong magnetic order, or give one to a crystal that really has none."], "values": {"is_altermagnet": false, "largest_spin_moment_within_a_sphere_μB": 4.38}, "structure": {"cell": {"a": 6.401, "b": 7.516, "c": 10.102, "beta": 112.03}, "sites": [["Cs", "2e", 0.1718, 0.25, 0.4193], ["Ag", "2e", 0.3605, 0.25, 0.9837], ["Mn", "2e", 0.677, 0.25, 0.8146], ["Br", "2e", 0.7823, 0.25, 0.6009], ["Br", "2e", 0.993, 0.25, 0.049], ["Br", "4f", 0.4005, -0.0032, 0.7873]], "relaxed_in": "r²SCAN+U+rVV10 (U = 1.7 eV on Mn)", "starting_structure": "a calculated one from the Alexandria database"}, "ground_state": {"method": "r²SCAN+U+rVV10", "program": "dft", "energy_above_hull_meV_per_atom": 66, "magnetic_order": "antiferromagnetic"}, "notes_on_the_results": {"notes": ["In the calculated order, spins are opposed in all of the Mn–Mn pairs at 5.80 Å and in all at 6.30 Å. The real crystal's pattern can be another.", "It isn't an altermagnet, since an inversion takes one spin's atoms to the other's, which makes the two spins' bands the same at every k-point. None of the orders that were searched is one."]}}